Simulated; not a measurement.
{"formula": "GdCoGe", "space_group": "Pnma", "property": "relaxed structure and formation energy", "method": {"name": "r²SCAN", "program": "dft", "known_error": "On magnetic metals in our tests, it missed measured formation enthalpies by 0.08 eV per atom and volumes by 2% on average. Its competing phases and elements may have used one too. Put on one zero, their energies agreed within 0.13 meV per atom in nine of ten, but about one magnetic run in fifty ended in another state."}, "notes": ["A learned potential took the relaxation's first steps, and DFT finished it. No distortion of lower symmetry was looked for, except any that an order of spins or orbitals brings, so the crystal may be unstable against one.", "The hull is built from a list of measured and predicted phases of these elements, in the same method. Most of those were relaxed by a learned potential and then loosely by DFT, which in a few left the potential's cell as it was.", "In our tests the cohesive energies of 22 transition metals missed by 0.4 eV per atom on average, and a compound carries its elements' errors in proportion.", "The states at the Fermi level are averaged over about 0.1 eV.", "r²SCAN puts the magnetic metals Cr, Fe and Co too low in energy beside many of their compounds, so one that has been made can seem unstable, most of all where that element is among its competing phases. In our tests, the formation energies of CoSb, Co₂P, Zr₂Co, HfCo₂, FeGe, FeSi and Cr₃Si lay about 0.1 to 0.2 eV per atom above measured ones, but those of Pt's alloys with Cr or Fe (CrPt₃, FePt, FePt₃ and Fe₃Pt) lay about as far below.", "r²SCAN can give a metal moments that are too large, or that the real one lacks, and can choose the wrong order."], "caution": "Some of these results are doubtful; see the notes after them.", "values": {"formation_energy_eV_per_atom": -0.578, "energy_above_hull_meV_per_atom": 37, "cohesive_energy_eV_per_atom": 4.79, "band_gap_eV": 0.0, "states_at_fermi_level_per_eV_per_atom": 0.48, "unenhanced_sommerfeld_coefficient_mJ_per_K2_per_mol_of_atoms": 1.13, "density_g_per_cm3": 8.75, "volume_Å3_per_atom": 18.26, "magnetic_order": "antiferromagnetic", "kind_of_order_is_decided_in_this_method": true, "net_moment_μB_per_formula_unit": 0.0, "dimensions_of_bonding": 3, "is_polar": false, "nearest_neighbours_Å": {"Co–Ge": 2.48, "Gd–Co": 2.88}, "neighbours": {"Gd": "6 Co (4 at 2.88 to 2.99 and 2 at 3.50 Å), 6 Ge at 3.01 to 3.17 Å and 4 Gd (2 at 3.59 and 2 at 3.62 Å)", "Co": "4 Ge (2 at 2.48, 1 at 2.54 and 1 at 2.62 Å), 6 Gd (4 at 2.88 to 2.99 and 2 at 3.50 Å) and 2 Co at 3.20 Å", "Ge": "4 Co (2 at 2.48, 1 at 2.54 and 1 at 2.62 Å) and 6 Gd at 3.01 to 3.17 Å"}, "shortest_distances_of_other_pairs_Å": {"Ge–Ge": 3.87}, "lowest_mixture_of_other_formulas": [{"formula": "Gd2CoGe2", "space_group": "C2/m", "share_of_atoms": 0.833, "formation_energy_eV_per_atom": -0.738, "structure_is_by_analogy": true}, {"formula": "Co", "share_of_atoms": 0.167}], "energy_above_that_mixture_meV_per_atom": 37}, "structure": {"cell": {"a": 7.084, "b": 4.301, "c": 7.192}, "sites": [["Gd", "4c", 0.018, 0.25, 0.1995], ["Co", "4c", 0.3455, 0.25, 0.9373], ["Ge", "4c", 0.2019, 0.25, 0.6016]], "relaxed_in": "r²SCAN", "before_relaxation": {"source": "a calculated one from the Open Quantum Materials Database", "space_group": "Pnma", "cell": {"a": 7.014, "b": 4.281, "c": 7.115}, "sites": [["Gd", "4c", 0.0154, 0.25, 0.1935], ["Co", "4c", 0.3499, 0.25, 0.9319], ["Ge", "4c", 0.1991, 0.25, 0.6025]]}}, "notes_on_the_results": {"notes": ["The formation energy is relative to ferromagnetic hcp Gd, ferromagnetic fcc Co (lower in r²SCAN than its usual form) and diamond Ge.", "Another structure of this formula, one built by analogy with a form of CeCoGe, in space group P4/nmm, lies 20 meV per atom below the crystal. That structure has a formation energy of −0.597 eV per atom and 18.9 Å³ per atom, and is listed with 6 atoms in its primitive cell. On its own mesh of k-points, that structure's gap is zero in r²SCAN.", "The relaxed crystal is itself among the listed phases, one built by analogy with a form of TbCoGe.", "In its magnetic order, a distortion strains the crystal by up to 0.4% and shifts atoms by up to 0.01 Å, which is averaged out in the structure that is given."]}, "run_times": {"relaxation_and_ground_state": ["r²SCAN single point, 26 runs (spin-polarised): from 29 s (12 atoms, 192 k-points, light settings) to 4.9 min (24 atoms, 192 k-points) on 4 vCPUs, summing to 39 min.", "r²SCAN single point, 28 runs (spin-polarised): from 10 s to 37 s (both of those: 12 atoms, 192 k-points, light settings) on 16 vCPUs (AMD EPYC), summing to 10 min.", "r²SCAN single point, 4 runs (24 atoms, 96 k-points, spin-polarised, light settings): 3 to 4 s each on one H100 GPU, summing to 14 s.", "r²SCAN relaxation, 2 runs (spin-polarised): 6 s (24 atoms, 90 k-points, 6 steps) and 7 s (12 atoms, 180 k-points, 10 steps) on one H100 GPU.", "r²SCAN relaxation, 2 runs (12 atoms, 200 k-points, spin-polarised, 6 steps): 99 s to 3.3 min each on 4 vCPUs.", "r²SCAN single point with band energies (24 atoms, 192 k-points, bands at 184 k-points, spin-polarised): 3.3 min on 16 vCPUs (AMD EPYC).", "Together these used 6.6 vCPU-hours and 26 s of an H100."]}}